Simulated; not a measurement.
{"subject": "A step of wet etching: the Si–N bond of Si(NH₂)₃–NHSi(OH)₃, attacked in water by H₃PO₄, with 3 further water molecules", "context": "The cluster is a free molecule that stands for one site of silicon nitride, with no lattice to hold it. The etchant is met in hot phosphoric acid. Clusters and etchants are crossed systematically, so this needn't be a workable etch, and one step's rate isn't a film's etch rate.", "cluster_smiles": "N[Si:1](N)(N)[NH:2][Si](O)(O)O", "etchant_smiles": "[OH:3]P(O)(O)=O", "numbered_atoms": "1 is the centre, 2 leaves it, and 3 or an atom like it attacks. Protons on N, O, S and halogens are free to move, so the names are of the starting forms.", "total_charge": 0, "method": {"search": "A learned potential (OrbMol-v2), with a correction for the solvent that we fitted to DFT, searched at random for the complexes, intermediates and saddles, with protons passing directly or by way of the other molecules. It kept only paths on which the named etchant breaks the named bond, though a water may bind the centre too, and which leave the cluster's other bonds whole. So an attack by another of the molecules, on another bond or on a capping group may be faster. Most of that search ran on a quicker network that we taught to copy the potential, which then refined the lowest. All structures are closed shells, so no path by way of radicals, or of the solid's own electrons and holes, was searched.", "structures_and_vibrations": "B3LYP-D4 in PySCF, in a C-PCM continuum of water with SMD's radii (but at least 2 Å for metals), then converged the lowest candidates, followed each saddle downhill to both its ends by relaxations in short steps, and gave the vibrations, by differences of its forces. Its basis is def2-SVP on H to F, and def2-TZVP on heavier atoms without the main groups' f functions, with diffuse functions on N, chalcogens and halogens. Every structure, vibration and energy here is from DFT or beyond. ", "energies": "Final energies are single points by PySCF, in the def2-TZVPD basis with density fitting, in SMD's continuum of water at 25 °C, with SMD18's radii for Br and I and at least 2 Å for each metal. Elements past Kr have def2's scalar-relativistic core potentials, and there is no other relativity, no spin–orbit coupling and no counterpoise correction. The second continuum is C-PCM, with 1.2 times the van der Waals radii (1.32 Å for H, and at least 2.4 Å for metals) and no surface tensions. The values in a vacuum are on the same structures. There most ions with two or more negative charges don't bind their last electrons, which only the basis holds in. CCSD(T) is a composite estimate of its basis limit in a vacuum, with ωB97M-V's solvation energy added: Hartree–Fock in quadruple zeta, MP2's correlation extrapolated from triple and quadruple zeta (both by PySCF), and Psi4's DLPNO-CCSD(T) less its local MP2 in triple zeta, with its normal cut-offs, but for a tight one on pairs and looser ones on triples. The bases are jun-cc-pV(n+d)Z for H, B to F and Al to Cl, cc-pwCVnZ for the d block, and aug-cc-pwCVnZ less its highest diffuse shell for the heavier p block, with core potentials from Cu on. The d block's outer cores and the heavier p block's d shells are correlated, and other cores are frozen. On 14 small reactions of ours, the local approximation was 0.014 eV (0.6% of their mean size) from canonical CCSD(T) on average, and at most 0.04 eV (3%), and bound every complex a little too weakly.", "charges_and_bond_orders": "Charges, Wiberg's bond orders (both in intrinsic atomic orbitals) and frontier levels are ωB97M-V's in SMD. Atoms are numbered by their lines in that point's own structure, and angles are in degrees.", "free_energies": "A free energy adds to each method's energy the zero-point and thermal terms of a rigid rotor and harmonic oscillator, with Grimme's free-rotor entropy for soft modes, at 1 mol/L. Each state is the lowest arrangement that was found for it, with no symmetry number or entropy of conformers, so values are for one bond. Changes of conformer and of hydrogen bonds, the moves of protons away from an intermediate's centre or within the reactants' and products' complexes, and a metal's uptake of water are all taken to be fast.", "barriers_and_rates": "The barrier is the largest rise in free energy along the path, from the separate reactants, their complex, or any intermediate that is reached before that rise's top. B3LYP-D4, with estimated thermal terms, judges which minima off the path are so reached. But where such a minimum seemed deep enough to raise the barrier, and its way in lay within about 30 kJ/mol of that top, ωB97M-V at 25 °C settles it for all methods. Every method's barrier is along the path that is lowest by ωB97M-V, which needn't be its own lowest. Rates are Eyring's, with no tunnelling or recrossing. The continuum is that of pure water at 25 °C at every temperature, which is a rough stand-in for a hot or concentrated bath, and its own entropy is counted in the energy. Bringing molecules together costs a gas's entropy here, so a barrier from the separate reactants probably grows too fast with temperature, by roughly 15 kJ/mol in 100 K, and these rates give no reliable activation energy."}, "known_errors": "These calculations missed their check against measurements, in every method. On 31 measured rates of molecules in water, ωB97M-V's barriers are 13 kJ/mol (17%) off on average, which is over a hundredfold in rate. It orders 49 of 53 clearly different pairs of molecules' rates rightly, but its differences are about as far off as the measured ones are large. Against 19 etch rates of Si, Ge and their compounds, each taken as one site's barrier, it's 27 kJ/mol (30%) off, and orders only 16 of 21 clear pairs rightly, so it doesn't predict selectivities. Its 22 activation energies are 30 kJ/mol (51%) too low on average. No molecule tested an oxidation, fluoride's attack on Si, or any bond of Si or Ge but Si–O, and nothing tested HfO₂, ZrO₂, a low-k film or any III–V compound but AlN. For Si–N bonds, ωB97M-V's barriers are 38 kJ/mol (40%) too low on average against six etch rates of silicon nitride, and they wrongly make it faster than silica in dilute HF. In our own tests, three new searches in place of the one, with an earlier and less thorough way of following them up, moved 102 barriers by 4 kJ/mol (6%) on average, 13 of them by over 10, and by at most 26. Converging and vibrating the structures again in a triple-zeta basis on every atom moved 21 smaller cases' barriers by 1.2 kJ/mol (1.4%) on average, and by at most 4. The forces leave out the grid's response. Adding it, on a finer grid, moved 34 structures' free energies by 0.3 kJ/mol on average (0.4% of a typical barrier), and by at most 3.", "separate_reactants": {"about": "The zero of every level is the cluster alone at 1 mol/L, and the etchant together with its waters at 1 mol/L, each in the continuum.", "cluster": {"centre": "Si2", "centre's_charge": 1.75, "centre's_neighbours": [{"atoms": "Si2–N5", "group": "NH(Si), which leaves", "length_ang": 1.739, "bond_order": 0.74, "charge": -1.22, "hydrogen_bonds_accepted": 0}, {"atoms": "Si2–N1", "group": "NH₂", "length_ang": 1.746, "bond_order": 0.73, "charge": -1.02, "hydrogen_bonds_accepted": 1, "angle_from_the_leaving_atom": 103}, {"atoms": "Si2–N3", "group": "NH₂", "length_ang": 1.714, "bond_order": 0.82, "charge": -1.06, "hydrogen_bonds_accepted": 0, "angle_from_the_leaving_atom": 120}, {"atoms": "Si2–N4", "group": "NH₂", "length_ang": 1.711, "bond_order": 0.84, "charge": -1.05, "hydrogen_bonds_accepted": 0, "angle_from_the_leaving_atom": 105}], "highest_filled_eV": -9.417, "lowest_empty_eV": 0.609}, "etchant_with_its_waters": {"molecules": "H₃PO₄ + 3 H₂O", "highest_filled_eV": -11.023, "imaginary_modes_counted_as_real_per_cm": ["14i"]}}, "mechanism": "associative: the centre takes a new group, and the bond breaks afterwards", "lowest_path_found": [{"point": "the reactants' complex", "molecules": "Si₂H₁₁N₄O₃⁺ + H₂PO₄⁻ + 3 H₂O", "free_energy_at_25_C_kJ_per_mol": {"ωB97M-V": -20.8, "PBE0-D3(BJ)": -33.1, "r²SCAN-D4": -32.8, "LC-ωPBE-D3(BJ)": -24.7, "ωB97M-V in C-PCM": -19.5}, "energy_without_thermal_terms_by_ωB97M-V_kJ_per_mol": -106.1, "centre": "Si2", "centre's_charge": 1.78, "centre's_neighbours": [{"atoms": "Si2–N5", "group": "NH(Si), which leaves", "length_ang": 1.698, "bond_order": 0.85, "charge": -1.21, "hydrogen_bonds_accepted": 0}, {"atoms": "Si2–N1", "group": "NH₂", "length_ang": 1.712, "bond_order": 0.83, "charge": -1.01, "hydrogen_bonds_accepted": 1, "angle_from_the_leaving_atom": 109}, {"atoms": "Si2–N3", "group": "NH₃", "length_ang": 1.826, "bond_order": 0.58, "charge": -0.81, "hydrogen_bonds_accepted": 0, "angle_from_the_leaving_atom": 110}, {"atoms": "Si2–N4", "group": "NH₂", "length_ang": 1.717, "bond_order": 0.81, "charge": -1.02, "hydrogen_bonds_accepted": 1, "angle_from_the_leaving_atom": 108}]}, {"point": "saddle 1", "what": "Between the two ends of its descents, Si2–O10 forms and H20 moves from O12 to N3.", "unstable_mode_per_cm": "142i", "that_mode_mostly_changes": ["Si2–O10"], "free_energy_at_25_C_kJ_per_mol": {"ωB97M-V": 3.1, "PBE0-D3(BJ)": -1.5, "r²SCAN-D4": -4.5, "LC-ωPBE-D3(BJ)": -1.3, "ωB97M-V in C-PCM": 1.4}, "energy_without_thermal_terms_by_ωB97M-V_kJ_per_mol": -75.9, "centre": "Si2", "centre's_charge": 1.75, "centre's_neighbours": [{"atoms": "Si2–N5", "group": "NH(Si), which leaves", "length_ang": 1.717, "bond_order": 0.77, "charge": -1.21, "hydrogen_bonds_accepted": 0}, {"atoms": "Si2–N1", "group": "NH₃", "length_ang": 1.918, "bond_order": 0.49, "charge": -0.78, "hydrogen_bonds_accepted": 0, "angle_from_the_leaving_atom": 96}, {"atoms": "Si2–N3", "group": "NH₂", "length_ang": 1.755, "bond_order": 0.72, "charge": -0.97, "hydrogen_bonds_accepted": 1, "angle_from_the_leaving_atom": 113}, {"atoms": "Si2–N4", "group": "NH₂", "length_ang": 1.689, "bond_order": 0.91, "charge": -1.02, "hydrogen_bonds_accepted": 0, "angle_from_the_leaving_atom": 124}, {"atoms": "Si2–O10", "group": "O(P)", "length_ang": 2.286, "bond_order": 0.22, "charge": -1.0, "hydrogen_bonds_accepted": 1, "angle_from_the_leaving_atom": 87}], "other_changing_bonds": [{"atoms": "N3–H20", "length_ang": 1.571, "bond_order": 0.21}, {"atoms": "O12–H20", "length_ang": 1.05, "bond_order": 0.62}]}, {"point": "intermediate 1", "what": "an adduct", "molecules": "Si₂H₁₃PN₄O₇ + 3 H₂O", "free_energy_at_25_C_kJ_per_mol": {"ωB97M-V": -81.6, "PBE0-D3(BJ)": -85.5, "r²SCAN-D4": -88.7, "LC-ωPBE-D3(BJ)": -87.4, "ωB97M-V in C-PCM": -80.4}, "energy_without_thermal_terms_by_ωB97M-V_kJ_per_mol": -170.1, "centre": "Si2", "centre's_charge": 1.74, "centre's_neighbours": [{"atoms": "Si2–N5", "group": "NH(Si), which leaves", "length_ang": 1.736, "bond_order": 0.75, "charge": -1.21, "hydrogen_bonds_accepted": 0}, {"atoms": "Si2–N1", "group": "NH₂", "length_ang": 1.71, "bond_order": 0.85, "charge": -1.03, "hydrogen_bonds_accepted": 0, "angle_from_the_leaving_atom": 126}, {"atoms": "Si2–N3", "group": "NH₃", "length_ang": 1.959, "bond_order": 0.46, "charge": -0.77, "hydrogen_bonds_accepted": 0, "angle_from_the_leaving_atom": 91}, {"atoms": "Si2–N4", "group": "NH₃", "length_ang": 1.961, "bond_order": 0.45, "charge": -0.76, "hydrogen_bonds_accepted": 0, "angle_from_the_leaving_atom": 92}, {"atoms": "Si2–O10", "group": "O(P)", "length_ang": 1.688, "bond_order": 0.62, "charge": -0.99, "hydrogen_bonds_accepted": 0, "angle_from_the_leaving_atom": 115}]}, {"point": "saddle 2", "what": "Between the two ends of its descents, H28 moves from O14 to N5.", "unstable_mode_per_cm": "979i", "that_mode_mostly_changes": ["O14–H28", "N5–H28"], "free_energy_at_25_C_kJ_per_mol": {"ωB97M-V": -25.3, "PBE0-D3(BJ)": -40.1, "r²SCAN-D4": -47.3, "LC-ωPBE-D3(BJ)": -38.6, "ωB97M-V in C-PCM": -16.8}, "energy_without_thermal_terms_by_ωB97M-V_kJ_per_mol": -114.7, "centre": "Si2", "centre's_charge": 1.75, "centre's_neighbours": [{"atoms": "Si2–N5", "group": "NH₂(Si), which leaves", "length_ang": 1.821, "bond_order": 0.6, "charge": -1.07, "hydrogen_bonds_accepted": 0}, {"atoms": "Si2–N1", "group": "NH₃", "length_ang": 1.946, "bond_order": 0.47, "charge": -0.77, "hydrogen_bonds_accepted": 0, "angle_from_the_leaving_atom": 94}, {"atoms": "Si2–N3", "group": "NH₃", "length_ang": 1.969, "bond_order": 0.47, "charge": -0.77, "hydrogen_bonds_accepted": 0, "angle_from_the_leaving_atom": 89}, {"atoms": "Si2–N4", "group": "NH₂", "length_ang": 1.694, "bond_order": 0.92, "charge": -1.01, "hydrogen_bonds_accepted": 0, "angle_from_the_leaving_atom": 128}, {"atoms": "Si2–O10", "group": "O(P)", "length_ang": 1.669, "bond_order": 0.67, "charge": -1.0, "hydrogen_bonds_accepted": 0, "angle_from_the_leaving_atom": 104}], "other_changing_bonds": [{"atoms": "N5–H28", "length_ang": 1.25, "bond_order": 0.47}, {"atoms": "O14–H28", "length_ang": 1.277, "bond_order": 0.36}]}, {"point": "intermediate 2", "what": "an adduct", "molecules": "Si₂H₁₃PN₄O₇ + 3 H₂O", "free_energy_at_25_C_kJ_per_mol": {"ωB97M-V": -43.3, "PBE0-D3(BJ)": -56.8, "r²SCAN-D4": -62.3, "LC-ωPBE-D3(BJ)": -57.1, "ωB97M-V in C-PCM": -32.9}, "energy_without_thermal_terms_by_ωB97M-V_kJ_per_mol": -136.6, "centre": "Si2", "centre's_charge": 1.76, "centre's_neighbours": [{"atoms": "Si2–N5", "group": "NH₂(Si), which leaves", "length_ang": 1.988, "bond_order": 0.45, "charge": -0.96, "hydrogen_bonds_accepted": 0}, {"atoms": "Si2–N1", "group": "NH₃", "length_ang": 1.932, "bond_order": 0.49, "charge": -0.77, "hydrogen_bonds_accepted": 0, "angle_from_the_leaving_atom": 178}, {"atoms": "Si2–N3", "group": "NH₂", "length_ang": 1.693, "bond_order": 0.91, "charge": -1.02, "hydrogen_bonds_accepted": 0, "angle_from_the_leaving_atom": 89}, {"atoms": "Si2–N4", "group": "NH₃", "length_ang": 1.856, "bond_order": 0.55, "charge": -0.79, "hydrogen_bonds_accepted": 0, "angle_from_the_leaving_atom": 90}, {"atoms": "Si2–O14", "group": "O(P)", "length_ang": 1.629, "bond_order": 0.72, "charge": -0.99, "hydrogen_bonds_accepted": 0, "angle_from_the_leaving_atom": 89}]}, {"point": "saddle 3", "what": "Between the two ends of its descents, H18 moves from N1 to O7.", "unstable_mode_per_cm": "905i", "that_mode_mostly_changes": ["N1–H18", "O7–H18"], "free_energy_at_25_C_kJ_per_mol": {"ωB97M-V": -43.5, "PBE0-D3(BJ)": -58.8, "r²SCAN-D4": -66.1, "LC-ωPBE-D3(BJ)": -57.4, "ωB97M-V in C-PCM": -39.3}, "energy_without_thermal_terms_by_ωB97M-V_kJ_per_mol": -128.6, "note": "By ωB97M-V, with the thermal terms, it lies under a neighbouring minimum, and so is no barrier from that side.", "centre": "Si2", "centre's_charge": 1.75, "centre's_neighbours": [{"atoms": "Si2–N5", "group": "NH₂(Si), which leaves", "length_ang": 1.996, "bond_order": 0.44, "charge": -0.96, "hydrogen_bonds_accepted": 0}, {"atoms": "Si2–N1", "group": "NH₂", "length_ang": 1.798, "bond_order": 0.64, "charge": -0.91, "hydrogen_bonds_accepted": 1, "angle_from_the_leaving_atom": 88}, {"atoms": "Si2–N3", "group": "NH₃", "length_ang": 1.94, "bond_order": 0.48, "charge": -0.77, "hydrogen_bonds_accepted": 0, "angle_from_the_leaving_atom": 178}, {"atoms": "Si2–N4", "group": "NH₂", "length_ang": 1.695, "bond_order": 0.9, "charge": -1.02, "hydrogen_bonds_accepted": 0, "angle_from_the_leaving_atom": 91}, {"atoms": "Si2–O14", "group": "O(P)", "length_ang": 1.661, "bond_order": 0.66, "charge": -0.98, "hydrogen_bonds_accepted": 0, "angle_from_the_leaving_atom": 86}], "other_changing_bonds": [{"atoms": "N1–H18", "length_ang": 1.313, "bond_order": 0.4}, {"atoms": "O7–H18", "length_ang": 1.194, "bond_order": 0.43}]}, {"point": "intermediate 3", "what": "an adduct", "molecules": "Si₂H₁₃PN₄O₇ + 3 H₂O", "free_energy_at_25_C_kJ_per_mol": {"ωB97M-V": -53.3, "PBE0-D3(BJ)": -59.7, "r²SCAN-D4": -65.8, "LC-ωPBE-D3(BJ)": -60.4, "ωB97M-V in C-PCM": -49.9}, "energy_without_thermal_terms_by_ωB97M-V_kJ_per_mol": -146.6, "centre": "Si2", "centre's_charge": 1.74, "centre's_neighbours": [{"atoms": "Si2–N5", "group": "NH₂(Si), which leaves", "length_ang": 1.975, "bond_order": 0.45, "charge": -0.96, "hydrogen_bonds_accepted": 0}, {"atoms": "Si2–N1", "group": "NH₃", "length_ang": 1.973, "bond_order": 0.44, "charge": -0.76, "hydrogen_bonds_accepted": 0, "angle_from_the_leaving_atom": 176}, {"atoms": "Si2–N3", "group": "NH₂", "length_ang": 1.748, "bond_order": 0.76, "charge": -1.0, "hydrogen_bonds_accepted": 1, "angle_from_the_leaving_atom": 91}, {"atoms": "Si2–N4", "group": "NH₂", "length_ang": 1.703, "bond_order": 0.86, "charge": -1.03, "hydrogen_bonds_accepted": 0, "angle_from_the_leaving_atom": 92}, {"atoms": "Si2–O10", "group": "O(P)", "length_ang": 1.684, "bond_order": 0.63, "charge": -0.99, "hydrogen_bonds_accepted": 0, "angle_from_the_leaving_atom": 90}]}, {"point": "saddle 4", "what": "Between the two ends of its descents, Si2–N5 breaks.", "unstable_mode_per_cm": "95i", "that_mode_mostly_changes": ["Si2–N5"], "free_energy_at_25_C_kJ_per_mol": {"ωB97M-V": -31.9, "PBE0-D3(BJ)": -39.6, "r²SCAN-D4": -42.8, "LC-ωPBE-D3(BJ)": -37.4, "ωB97M-V in C-PCM": -28.5}, "energy_without_thermal_terms_by_ωB97M-V_kJ_per_mol": -111.4, "centre": "Si2", "centre's_charge": 1.8, "centre's_neighbours": [{"atoms": "Si2–N5", "group": "NH₂(Si), which leaves", "length_ang": 2.652, "bond_order": 0.14, "charge": -1.02, "hydrogen_bonds_accepted": 0}, {"atoms": "Si2–N1", "group": "NH₂", "length_ang": 1.731, "bond_order": 0.76, "charge": -1.0, "hydrogen_bonds_accepted": 1, "angle_from_the_leaving_atom": 82}, {"atoms": "Si2–N3", "group": "NH₃", "length_ang": 1.853, "bond_order": 0.56, "charge": -0.79, "hydrogen_bonds_accepted": 0, "angle_from_the_leaving_atom": 176}, {"atoms": "Si2–N4", "group": "NH₂", "length_ang": 1.682, "bond_order": 0.91, "charge": -1.03, "hydrogen_bonds_accepted": 0, "angle_from_the_leaving_atom": 79}, {"atoms": "Si2–O14", "group": "O(P)", "length_ang": 1.637, "bond_order": 0.69, "charge": -0.98, "hydrogen_bonds_accepted": 0, "angle_from_the_leaving_atom": 80}]}, {"point": "the products' complex", "molecules": "SiH₈PN₃O₄ + SiH₅NO₃ + 3 H₂O", "free_energy_at_25_C_kJ_per_mol": {"ωB97M-V": -45.8, "PBE0-D3(BJ)": -58.8, "r²SCAN-D4": -63.6, "LC-ωPBE-D3(BJ)": -52.8, "ωB97M-V in C-PCM": -43.5}, "energy_without_thermal_terms_by_ωB97M-V_kJ_per_mol": -129.8, "centre": "Si2", "centre's_charge": 1.84, "centre's_neighbours": [{"atoms": "Si2–N5", "group": "NH₃(Si), which leaves", "length_ang": 4.828, "bond_order": 0, "charge": -0.82, "hydrogen_bonds_accepted": 0}, {"atoms": "Si2–N1", "group": "NH₂", "length_ang": 1.677, "bond_order": 0.91, "charge": -1.04, "hydrogen_bonds_accepted": 0}, {"atoms": "Si2–N3", "group": "NH₃", "length_ang": 1.826, "bond_order": 0.56, "charge": -0.81, "hydrogen_bonds_accepted": 0}, {"atoms": "Si2–N4", "group": "NH₂", "length_ang": 1.703, "bond_order": 0.83, "charge": -1.03, "hydrogen_bonds_accepted": 1}, {"atoms": "Si2–O10", "group": "O(P)", "length_ang": 1.634, "bond_order": 0.73, "charge": -0.99, "hydrogen_bonds_accepted": 0}]}], "another_path": {"mechanism": "associative: the centre takes a new group, and the bond breaks afterwards", "points": ["the reactants' complex", {"point": "saddle 5", "what": "Between the two ends of its descents, Si2–O14 forms.", "unstable_mode_per_cm": "83i", "that_mode_mostly_changes": ["Si2–O14"], "free_energy_at_25_C_kJ_per_mol": {"ωB97M-V": 5.8, "PBE0-D3(BJ)": -2.5, "r²SCAN-D4": -5.1, "LC-ωPBE-D3(BJ)": 1.6, "ωB97M-V in C-PCM": 11.9}, "energy_without_thermal_terms_by_ωB97M-V_kJ_per_mol": -74.5, "centre": "Si2", "centre's_charge": 1.79, "centre's_neighbours": [{"atoms": "Si2–N5", "group": "NH(Si), which leaves", "length_ang": 1.7, "bond_order": 0.82, "charge": -1.21, "hydrogen_bonds_accepted": 0}, {"atoms": "Si2–N1", "group": "NH₂", "length_ang": 1.708, "bond_order": 0.84, "charge": -1.02, "hydrogen_bonds_accepted": 1, "angle_from_the_leaving_atom": 110}, {"atoms": "Si2–N3", "group": "NH₃", "length_ang": 1.861, "bond_order": 0.54, "charge": -0.78, "hydrogen_bonds_accepted": 0, "angle_from_the_leaving_atom": 105}, {"atoms": "Si2–N4", "group": "NH₂", "length_ang": 1.708, "bond_order": 0.83, "charge": -1.02, "hydrogen_bonds_accepted": 1, "angle_from_the_leaving_atom": 113}, {"atoms": "Si2–O14", "group": "O(P)", "length_ang": 3.159, "bond_order": 0.03, "charge": -1.1, "hydrogen_bonds_accepted": 1, "angle_from_the_leaving_atom": 89}]}, {"point": "intermediate 4", "what": "an adduct", "molecules": "Si₂H₁₃PN₄O₇ + 3 H₂O", "free_energy_at_25_C_kJ_per_mol": {"ωB97M-V": -25.9, "PBE0-D3(BJ)": -32.6, "r²SCAN-D4": -36.0, "LC-ωPBE-D3(BJ)": -31.4, "ωB97M-V in C-PCM": -28.3}, "energy_without_thermal_terms_by_ωB97M-V_kJ_per_mol": -118.6, "centre": "Si2", "centre's_charge": 1.73, "centre's_neighbours": [{"atoms": "Si2–N5", "group": "NH(Si), which leaves", "length_ang": 1.744, "bond_order": 0.74, "charge": -1.2, "hydrogen_bonds_accepted": 0}, {"atoms": "Si2–N1", "group": "NH₂", "length_ang": 1.755, "bond_order": 0.74, "charge": -0.99, "hydrogen_bonds_accepted": 1, "angle_from_the_leaving_atom": 118}, {"atoms": "Si2–N3", "group": "NH₃", "length_ang": 2.04, "bond_order": 0.4, "charge": -0.77, "hydrogen_bonds_accepted": 0, "angle_from_the_leaving_atom": 88}, {"atoms": "Si2–N4", "group": "NH₂", "length_ang": 1.754, "bond_order": 0.75, "charge": -0.99, "hydrogen_bonds_accepted": 1, "angle_from_the_leaving_atom": 118}, {"atoms": "Si2–O14", "group": "O(P)", "length_ang": 1.788, "bond_order": 0.5, "charge": -0.98, "hydrogen_bonds_accepted": 0, "angle_from_the_leaving_atom": 96}]}, {"point": "saddle 6", "what": "Between the two ends of its descents, H24 moves from O12 to O17 and H36 moves from O17 to N4.", "unstable_mode_per_cm": "579i", "that_mode_mostly_changes": ["O12–H24", "O17–H24"], "free_energy_at_25_C_kJ_per_mol": {"ωB97M-V": -17.7, "PBE0-D3(BJ)": -30.7, "r²SCAN-D4": -37.5, "LC-ωPBE-D3(BJ)": -27.8, "ωB97M-V in C-PCM": -15.0}, "energy_without_thermal_terms_by_ωB97M-V_kJ_per_mol": -102.7, "centre": "Si2", "centre's_charge": 1.73, "centre's_neighbours": [{"atoms": "Si2–N5", "group": "NH(Si), which leaves", "length_ang": 1.739, "bond_order": 0.76, "charge": -1.2, "hydrogen_bonds_accepted": 0}, {"atoms": "Si2–N1", "group": "NH₂", "length_ang": 1.749, "bond_order": 0.76, "charge": -0.99, "hydrogen_bonds_accepted": 1, "angle_from_the_leaving_atom": 119}, {"atoms": "Si2–N3", "group": "NH₃", "length_ang": 2.055, "bond_order": 0.39, "charge": -0.77, "hydrogen_bonds_accepted": 0, "angle_from_the_leaving_atom": 87}, {"atoms": "Si2–N4", "group": "NH₂", "length_ang": 1.778, "bond_order": 0.69, "charge": -0.96, "hydrogen_bonds_accepted": 1, "angle_from_the_leaving_atom": 116}, {"atoms": "Si2–O14", "group": "O(P)", "length_ang": 1.766, "bond_order": 0.53, "charge": -0.99, "hydrogen_bonds_accepted": 0, "angle_from_the_leaving_atom": 96}], "other_changing_bonds": [{"atoms": "N4–H36", "length_ang": 1.533, "bond_order": 0.25}, {"atoms": "O12–H24", "length_ang": 1.269, "bond_order": 0.36}, {"atoms": "O17–H24", "length_ang": 1.154, "bond_order": 0.47}, {"atoms": "O17–H36", "length_ang": 1.071, "bond_order": 0.59}]}, "intermediate 1", "saddle 2", "intermediate 2", "saddle 3", "intermediate 3", "saddle 4", "the products' complex"]}, "other_minima": [{"point": "intermediate 5", "what": "an adduct", "molecules": "Si₂H₁₃PN₄O₇ + 3 H₂O", "free_energy_at_25_C_kJ_per_mol": {"ωB97M-V": -51.0, "PBE0-D3(BJ)": -62.0, "r²SCAN-D4": -67.6, "LC-ωPBE-D3(BJ)": -62.0, "ωB97M-V in C-PCM": -36.2}, "energy_without_thermal_terms_by_ωB97M-V_kJ_per_mol": -154.9, "centre": "Si2", "centre's_charge": 1.77, "centre's_neighbours": [{"atoms": "Si2–N5", "group": "NH(Si), which leaves", "length_ang": 1.713, "bond_order": 0.83, "charge": -1.19, "hydrogen_bonds_accepted": 0}, {"atoms": "Si2–N1", "group": "NH₃", "length_ang": 1.863, "bond_order": 0.56, "charge": -0.78, "hydrogen_bonds_accepted": 0, "angle_from_the_leaving_atom": 123}, {"atoms": "Si2–N3", "group": "NH₃", "length_ang": 1.953, "bond_order": 0.48, "charge": -0.77, "hydrogen_bonds_accepted": 0, "angle_from_the_leaving_atom": 92}, {"atoms": "Si2–N4", "group": "NH₃", "length_ang": 1.939, "bond_order": 0.47, "charge": -0.77, "hydrogen_bonds_accepted": 0, "angle_from_the_leaving_atom": 93}, {"atoms": "Si2–O10", "group": "O(P)", "length_ang": 1.633, "bond_order": 0.74, "charge": -0.99, "hydrogen_bonds_accepted": 0, "angle_from_the_leaving_atom": 124}]}], "net_reaction": {"about": "That bond's reaction with the neutral reagent, between separate molecules in the continuum with no explicit water, each at 1 mol/L but for water, which is pure. The form of N[Si](N)(N)OP(=O)(O)O that is used has NH₃(Si) and O(P) in place of the named form's NH₂(Si) and OH(P), since none was found that is clearly lower by ωB97M-V. Against eight measured equilibria, ωB97M-V's net reactions are 28 kJ/mol (109%) too favourable for the four in which HF replaces a borate's OH, and 6 (47%) off on average for the rest.", "smiles": "N[Si](N)(N)N[Si](O)(O)O + O=P(O)(O)O >> N[Si](N)(N)OP(=O)(O)O + N[Si](O)(O)O", "free_energy_at_25_C_kJ_per_mol": {"ωB97M-V": -74.1, "PBE0-D3(BJ)": -71.5, "r²SCAN-D4": -75.7, "LC-ωPBE-D3(BJ)": -76.5, "CCSD(T)": -73.1, "ωB97M-V in C-PCM": -65.2}, "energy_without_thermal_terms_by_ωB97M-V_kJ_per_mol": -75.5}, "other_saddles_or_held_points": {"about": "These are the structures' own B3LYP-D4 energies, with no thermal terms, above the reactants' complex. None is on the paths above.", "list": [{"between": ["intermediate 5", "intermediate 1"], "is_a_saddle": true, "energy_kJ_per_mol": -24.7, "changing_bonds_ang": ["N–H 1.36", "O–H 1.41", "O–H 1.08", "O–H 1.18"]}, {"between": ["an adduct", "an adduct"], "is_a_saddle": true, "energy_kJ_per_mol": -13.0, "changing_bonds_ang": ["N–H 1.36", "O–H 1.16"]}, {"between": ["intermediate 5", "an adduct"], "is_a_saddle": true, "energy_kJ_per_mol": -12.9, "changing_bonds_ang": ["Si–O 2.67"]}, {"between": ["the products' complex", "an adduct"], "is_a_saddle": true, "energy_kJ_per_mol": -8.2, "changing_bonds_ang": ["Si–N 2.74"]}, {"between": ["the products' complex", "intermediate 2"], "is_a_saddle": false, "energy_kJ_per_mol": -2.1, "changing_bonds_ang": ["Si–N 3.42"]}, {"between": ["an adduct", "an adduct"], "is_a_saddle": true, "energy_kJ_per_mol": 15.6, "changing_bonds_ang": ["O–H 1.11", "O–H 1.34", "O–H 1.18", "O–H 1.26"]}, {"between": ["intermediate 1", "an adduct"], "is_a_saddle": true, "energy_kJ_per_mol": 21.8, "changing_bonds_ang": ["O–H 1.14", "O–H 1.30"]}, {"between": ["the reactants' complex", "an adduct"], "is_a_saddle": true, "energy_kJ_per_mol": 44.7, "changing_bonds_ang": ["N–H 1.45", "Si–O 2.11", "O–H 1.10"]}]}, "starts_in_the_search": 10081, "series": ["Si(NH₂)₃ bound to N, in which what changes is the group that leaves", "Si(NH₂)₃–NHSi(OH)₃ with each etchant"], "structures_ang": {"the separate cluster": ["N 1.763 0.544 -0.023", "Si 0.599 -0.499 -0.801", "N 1.104 -2.065 -0.318", "N 0.440 -0.569 -2.503", "N -0.921 0.136 -0.244", "Si -1.335 0.807 1.272", "O -2.406 -0.082 2.153", "O -2.198 2.204 1.144", "O 0.063 1.005 2.107", "H 2.720 0.196 0.034", "H 1.791 1.512 -0.347", "H 1.429 -2.224 0.634", "H 0.610 -2.883 -0.667", "H 1.165 -1.007 -3.067", "H -0.014 0.184 -3.014", "H -1.711 -0.051 -0.864", "H -2.151 -0.990 2.373", "H -1.815 2.913 0.607", "H 0.865 0.871 1.525"], "the reactants' complex": ["N 2.518 -1.371 -0.002", "Si 1.414 -0.550 -1.020", "N -0.020 -1.679 -1.076", "N 1.697 -0.273 -2.690", "N 0.981 0.926 -0.301", "Si 0.132 2.271 -0.967", "O -0.135 1.906 -2.553", "O 0.946 3.687 -0.788", "O -1.270 2.585 -0.206", "O -3.746 -0.924 2.072", "P -2.334 -0.413 1.505", "O -2.673 0.377 0.267", "O -1.838 0.552 2.666", "O -1.380 -1.569 1.337", "O -2.185 -0.300 -2.340", "O 0.765 0.932 2.743", "O 1.104 -1.730 2.512", "H 0.460 1.196 -2.899", "H 2.817 -2.308 -0.280", "H -0.493 -1.735 -0.137", "H 0.205 -2.638 -1.370", "H 1.535 -1.038 -3.348", "H 2.561 0.207 -2.947", "H -1.715 0.500 -2.639", "H 3.334 -0.844 0.313", "H 1.832 3.754 -1.174", "H -1.843 1.793 -0.007", "H 1.095 0.974 0.719", "H 0.179 -1.754 2.167", "H -0.846 0.735 2.695", "H 1.652 -1.698 1.692", "H -0.763 -1.315 -1.715", "H 1.117 1.356 3.541", "H -2.456 -0.084 -1.414", "H 1.030 -0.026 2.794", "H -3.676 -1.503 2.850"], "saddle 1": ["N -1.019 -2.131 -1.918", "Si -1.009 -0.701 -0.641", "N -1.100 -1.700 0.799", "N -2.411 0.007 -1.264", "N 0.583 -0.157 -0.984", "Si 2.074 -0.151 -0.155", "O 2.935 1.202 -0.478", "O 2.957 -1.431 -0.717", "O 1.861 -0.387 1.449", "O -1.206 1.110 0.740", "P -0.931 1.226 2.228", "O -1.328 -0.155 2.884", "O 0.465 1.642 2.611", "O -1.900 2.314 2.891", "O -0.557 3.220 -0.851", "O 1.719 3.282 0.735", "O 1.377 -3.645 -1.340", "H -0.952 -1.797 -2.886", "H -1.860 -2.717 -1.872", "H -1.273 -0.877 2.125", "H -1.906 -2.331 0.777", "H -2.812 0.859 -0.891", "H -2.907 -0.361 -2.070", "H 0.666 0.188 -1.944", "H 2.563 2.035 -0.076", "H 3.856 -1.563 -0.379", "H 2.018 -2.923 -1.153", "H -2.844 2.176 2.700", "H 1.317 2.785 1.485", "H -0.858 2.458 -0.294", "H -0.273 -2.284 0.950", "H -0.198 -2.751 -1.764", "H 0.955 3.416 0.126", "H -1.209 3.919 -0.697", "H 1.452 0.355 1.963", "H 1.756 -4.131 -2.088"], "intermediate 1": ["N 0.502 0.634 2.944", "Si 0.045 0.320 1.327", "N 1.670 1.218 0.704", "N -1.512 -0.679 1.979", "N -0.943 1.338 0.326", "Si -2.434 1.162 -0.504", "O -3.692 1.910 0.252", "O -2.902 -0.406 -0.549", "O -2.294 1.822 -1.999", "O 0.553 -1.123 0.611", "P 1.206 -1.639 -0.742", "O 1.469 -0.457 -1.645", "O 2.588 -2.283 -0.257", "O 0.381 -2.762 -1.300", "O 3.952 -0.587 1.342", "O -1.844 -1.831 -2.532", "O -0.383 0.443 -3.343", "H -0.055 0.380 3.754", "H 1.319 1.178 3.204", "H 1.706 2.220 0.913", "H 1.743 1.098 -0.315", "H -2.095 -1.000 1.193", "H -1.228 -1.511 2.505", "H -1.580 1.428 -2.562", "H -2.121 -0.130 2.593", "H -2.525 -0.980 -1.279", "H 4.853 -0.359 1.061", "H 0.349 0.136 -2.737", "H -1.444 -1.099 -3.048", "H -0.465 2.186 0.019", "H 2.520 0.785 1.094", "H -3.512 2.743 0.712", "H -1.056 -2.250 -2.096", "H 3.139 -1.675 0.307", "H 4.051 -0.941 2.241", "H 0.038 0.711 -4.172"], "saddle 2": ["N 0.778 1.259 -1.856", "Si 0.463 1.446 0.055", "N 0.117 1.738 1.971", "N 1.227 2.957 0.007", "N 1.195 -0.168 0.476", "Si 1.950 -1.418 -0.535", "O 3.439 -0.856 -0.872", "O 2.023 -2.780 0.348", "O 1.080 -1.576 -1.894", "O -1.148 1.104 -0.213", "P -2.103 -0.081 0.364", "O -2.684 -0.808 -0.827", "O -3.115 0.564 1.279", "O -1.086 -0.976 1.154", "O -1.257 -2.763 -1.858", "O -0.514 -3.630 0.713", "O -2.498 3.041 2.158", "H 0.175 1.909 -2.371", "H 1.740 1.462 -2.148", "H -0.193 0.895 2.465", "H 0.925 2.097 2.492", "H 1.336 3.569 0.810", "H 1.622 3.370 -0.833", "H 1.748 -0.087 1.338", "H 4.041 -1.376 -1.427", "H 1.142 -3.212 0.538", "H -2.790 2.153 1.814", "H 0.120 -0.674 0.864", "H -0.852 -2.749 1.002", "H -1.847 -2.027 -1.504", "H -0.659 2.417 2.087", "H 0.565 0.313 -2.201", "H -0.810 -3.663 -0.220", "H -1.639 -3.046 -2.702", "H 0.202 -2.069 -1.915", "H -2.694 3.663 1.442"], "intermediate 2": ["N -0.938 -0.426 2.250", "Si -0.519 -1.050 0.470", "N -1.549 -2.375 0.695", "N 1.273 -1.133 0.944", "N -0.062 -1.751 -1.333", "Si 0.931 -0.776 -2.493", "O 1.476 -1.816 -3.630", "O 2.220 -0.310 -1.635", "O 0.024 0.370 -3.155", "O 0.391 2.526 0.379", "P -0.895 2.021 -0.281", "O -2.151 2.450 0.449", "O -0.918 2.299 -1.781", "O -0.832 0.395 -0.212", "O 2.613 2.160 -0.986", "O -3.544 0.761 1.940", "O 1.513 1.274 2.418", "H -0.350 0.355 2.565", "H -0.854 -1.151 2.970", "H -1.721 -3.099 0.003", "H -0.969 -1.929 -1.785", "H 1.530 -0.342 1.580", "H 1.519 -2.008 1.423", "H -0.360 1.152 -2.607", "H 1.896 -1.034 0.123", "H 2.393 0.669 -1.424", "H 2.614 2.752 -1.753", "H 1.139 1.840 1.683", "H -4.107 0.231 1.356", "H 0.353 -2.688 -1.238", "H -2.094 -2.526 1.540", "H 0.854 -2.201 -4.265", "H -3.075 1.407 1.337", "H 1.763 2.363 -0.489", "H -1.922 -0.085 2.269", "H 2.355 1.677 2.675"], "saddle 3": ["N 2.092 -0.629 -0.090", "Si 0.689 -0.708 -1.211", "N 0.384 -2.581 -0.807", "N 0.830 -1.056 -2.864", "N 0.948 1.237 -1.577", "Si 0.882 2.367 -0.150", "O 1.687 1.580 0.990", "O -0.667 2.746 0.138", "O 1.671 3.741 -0.565", "O -2.849 -1.467 0.241", "P -1.779 -0.527 0.702", "O -2.214 0.849 1.155", "O -0.931 -1.254 1.832", "O -0.738 -0.276 -0.479", "O -2.294 -3.170 -1.775", "O 0.563 0.407 3.176", "O -1.781 1.793 3.665", "H 1.959 0.494 0.578", "H 2.194 -1.415 0.557", "H -0.497 -2.917 -1.245", "H 0.281 -2.749 0.199", "H 0.998 -0.358 -3.583", "H 0.749 -1.991 -3.253", "H -2.575 -2.531 -1.070", "H 2.984 -0.543 -0.586", "H -1.278 2.049 0.515", "H 1.200 4.424 -1.067", "H 1.834 1.378 -2.080", "H -2.015 1.483 2.754", "H -0.314 -0.637 2.358", "H -2.471 -2.715 -2.612", "H 1.142 -3.192 -1.129", "H 0.988 0.921 2.445", "H 0.225 1.505 -2.255", "H -0.169 0.986 3.493", "H -1.728 2.758 3.597"], "intermediate 3": ["N -0.660 3.098 -0.914", "Si 0.367 1.571 -0.205", "N 0.179 2.220 1.407", "N 1.637 1.911 -1.287", "N 1.292 -0.022 0.510", "Si 2.070 -1.261 -0.527", "O 2.226 -2.619 0.352", "O 1.247 -1.478 -1.898", "O 3.526 -0.588 -0.813", "O -0.902 0.595 -0.727", "P -1.928 -0.476 -0.146", "O -2.436 -1.314 -1.281", "O -3.159 0.387 0.381", "O -1.258 -1.186 1.010", "O -2.431 1.931 2.382", "O -0.211 -3.631 0.818", "O -0.696 -3.259 -1.943", "H -0.199 4.007 -0.803", "H -0.851 2.985 -1.914", "H -1.476 2.017 2.100", "H 0.774 1.853 2.148", "H 2.527 1.421 -1.287", "H 1.656 2.729 -1.889", "H 1.984 0.275 1.209", "H 1.387 -3.105 0.588", "H 0.529 -2.182 -1.951", "H -1.409 -2.591 -1.757", "H 0.541 -0.501 1.043", "H -0.424 -4.203 1.570", "H -2.940 0.961 1.180", "H 0.174 3.237 1.488", "H -1.575 3.173 -0.458", "H -0.693 -2.769 0.966", "H -2.408 1.449 3.223", "H 4.102 -0.950 -1.503", "H -0.561 -3.685 -1.073"], "saddle 4": ["N 1.929 -0.396 -0.115", "Si 0.517 -0.624 -1.090", "N 0.210 -2.442 -0.900", "N 0.585 -0.564 -2.770", "N 0.856 1.974 -1.498", "Si 0.792 2.886 -0.024", "O 1.591 1.995 1.099", "O -0.750 3.214 0.365", "O 1.604 4.316 -0.072", "O -2.925 -1.179 0.478", "P -1.924 -0.118 0.816", "O -2.413 1.289 1.015", "O -1.125 -0.610 2.110", "O -0.818 -0.051 -0.336", "O -2.530 -2.839 -1.593", "O 0.287 1.192 3.349", "O 0.283 -2.988 1.908", "H 1.777 1.058 0.761", "H 2.112 -1.137 0.566", "H -0.738 -2.703 -1.253", "H 0.247 -2.744 0.099", "H 0.714 0.271 -3.329", "H 0.461 -1.401 -3.334", "H -2.753 -2.205 -0.861", "H 2.791 -0.224 -0.635", "H -1.386 2.474 0.600", "H 1.216 5.045 -0.578", "H 1.749 2.022 -1.994", "H -0.260 -3.736 2.198", "H -0.598 0.107 2.597", "H -2.776 -2.381 -2.410", "H 0.898 -3.013 -1.404", "H 0.788 1.596 2.598", "H 0.118 2.201 -2.166", "H -0.274 1.903 3.695", "H -0.254 -2.189 2.108"], "the products' complex": ["N 2.487 3.701 -1.432", "Si 1.737 2.226 -1.159", "N 0.653 2.521 0.280", "N 0.781 1.693 -2.464", "N -0.810 -1.876 -1.172", "Si -1.540 -0.360 -0.447", "O -3.034 -0.782 0.041", "O -0.508 0.109 0.664", "O -1.753 0.670 -1.694", "O 2.662 0.994 -0.614", "P 2.629 -0.632 -0.538", "O 4.034 -1.107 -0.398", "O 1.859 -0.905 0.829", "O 1.804 -1.109 -1.706", "O -1.111 -0.275 3.249", "O -0.922 -3.753 0.990", "O -2.776 -2.198 2.346", "H 0.185 -1.687 -1.456", "H 2.841 4.282 -0.674", "H -0.054 3.248 0.113", "H 0.136 1.619 0.525", "H 1.033 0.780 -2.850", "H 0.563 2.355 -3.209", "H -0.791 -2.643 -0.463", "H 0.902 -0.556 0.817", "H -0.873 -0.059 2.305", "H -3.485 -2.502 2.932", "H -1.539 0.522 3.595", "H -1.578 -3.291 1.562", "H -1.316 -2.226 -1.993", "H 1.175 2.806 1.119", "H 2.975 3.888 -2.307", "H -0.095 -3.734 1.495", "H -3.091 -1.316 0.874", "H -0.928 1.119 -2.012", "H -2.250 -1.523 2.852"], "saddle 5": ["N 1.956 -1.234 0.025", "Si 1.113 -0.676 -1.351", "N 2.408 -0.792 -2.683", "N -0.201 -1.565 -1.984", "N 0.773 0.982 -1.192", "Si 1.215 2.130 0.016", "O 2.205 1.336 1.070", "O -0.096 2.764 0.736", "O 1.982 3.459 -0.571", "O -3.016 -1.080 2.145", "P -1.650 -0.305 1.847", "O -1.963 0.953 1.051", "O -1.262 0.077 3.345", "O -0.625 -1.211 1.232", "O -2.586 0.090 -1.504", "O 1.206 0.983 3.633", "O -4.245 -1.614 -0.156", "H 2.346 0.379 0.831", "H 1.324 -1.516 0.782", "H 2.070 -0.431 -3.587", "H 2.727 -1.755 -2.855", "H -0.200 -1.839 -2.967", "H -0.560 -2.331 -1.414", "H -2.337 0.502 -0.641", "H 2.703 -1.918 -0.098", "H -0.839 2.105 0.898", "H 2.858 3.340 -0.966", "H 0.054 1.324 -1.834", "H -3.510 -1.324 1.305", "H -0.325 0.431 3.445", "H -3.680 -1.055 -0.753", "H 3.244 -0.238 -2.452", "H 1.591 1.166 2.744", "H -1.798 -0.447 -1.745", "H 1.219 1.835 4.096", "H -4.101 -2.527 -0.449"], "intermediate 4": ["N 1.196 -1.939 -0.036", "Si -0.288 -1.084 -0.418", "N 0.130 -1.402 -2.388", "N -1.830 -1.881 -0.676", "N -0.185 0.625 -0.744", "Si 0.230 2.035 0.128", "O 1.106 1.624 1.474", "O -1.039 2.924 0.671", "O 1.044 3.071 -0.843", "O -2.153 -1.304 3.321", "P -1.452 -0.309 2.475", "O -2.427 0.787 1.864", "O -0.450 0.556 3.346", "O -0.618 -0.907 1.331", "O 3.265 1.721 -1.674", "O 3.044 0.025 0.489", "O -3.751 0.050 -0.223", "H 1.891 1.045 1.288", "H 1.194 -2.408 0.869", "H -0.568 -0.993 -3.018", "H 0.178 -2.398 -2.627", "H -2.155 -2.443 0.111", "H -1.976 -2.413 -1.532", "H -3.019 0.487 1.085", "H 1.585 -2.576 -0.729", "H -1.706 2.392 1.149", "H 1.878 2.695 -1.225", "H -0.323 0.861 -1.728", "H -4.588 -0.400 -0.033", "H 0.221 1.025 2.768", "H 3.323 1.078 -0.926", "H 1.031 -0.994 -2.655", "H 2.438 -0.753 0.274", "H 4.098 2.216 -1.648", "H 3.791 -0.337 0.988", "H -3.115 -0.674 -0.509"], "saddle 6": ["N 1.161 -2.000 -0.031", "Si -0.284 -1.079 -0.384", "N 0.103 -1.436 -2.370", "N -1.881 -1.816 -0.645", "N -0.145 0.616 -0.747", "Si 0.215 2.037 0.137", "O 1.133 1.652 1.462", "O -1.086 2.853 0.709", "O 0.976 3.106 -0.844", "O -2.118 -1.290 3.335", "P -1.467 -0.268 2.469", "O -2.440 0.759 1.836", "O -0.435 0.574 3.354", "O -0.592 -0.890 1.344", "O 3.239 1.792 -1.643", "O 3.030 -0.006 0.454", "O -3.573 0.097 -0.197", "H 1.902 1.057 1.266", "H 1.173 -2.454 0.881", "H -0.580 -1.000 -3.000", "H 0.104 -2.435 -2.599", "H -2.157 -2.445 0.113", "H -2.046 -2.309 -1.522", "H -3.092 0.428 0.798", "H 1.534 -2.642 -0.727", "H -1.723 2.258 1.170", "H 1.826 2.760 -1.216", "H -0.216 0.839 -1.739", "H -4.452 -0.271 -0.009", "H 0.230 1.045 2.780", "H 3.289 1.116 -0.925", "H 1.021 -1.073 -2.647", "H 2.431 -0.787 0.254", "H 4.068 2.290 -1.579", "H 3.789 -0.360 0.941", "H -2.938 -0.718 -0.479"], "intermediate 5": ["N 0.988 0.060 2.780", "Si 0.182 0.115 1.101", "N 1.719 1.187 0.552", "N -1.235 -1.001 1.813", "N -0.914 1.346 0.633", "Si -2.378 1.265 -0.277", "O -3.553 1.994 0.605", "O -2.773 -0.307 -0.505", "O -2.223 2.083 -1.682", "O 0.622 -1.141 0.153", "P 1.532 -1.449 -1.183", "O 1.642 -0.109 -1.915", "O 2.863 -1.938 -0.631", "O 0.737 -2.494 -1.943", "O 3.194 -1.476 1.994", "O -1.672 -1.485 -2.606", "O -0.375 0.923 -3.251", "H 0.445 -0.370 3.537", "H 1.284 0.983 3.124", "H 1.681 2.179 0.807", "H 1.766 1.109 -0.483", "H -1.930 -1.156 1.066", "H -0.907 -1.925 2.114", "H -1.529 1.741 -2.309", "H -1.743 -0.586 2.602", "H -2.366 -0.795 -1.287", "H 4.067 -1.072 2.107", "H 0.421 0.548 -2.760", "H -1.360 -0.680 -3.069", "H -0.501 2.278 0.565", "H 2.621 0.832 0.889", "H -4.425 2.118 0.201", "H -0.816 -1.929 -2.344", "H 3.108 -1.651 1.012", "H 1.868 -0.512 2.660", "H -0.038 1.315 -4.070"]}, "run_times": ["search by a learned potential (OrbMol-v2) plus a model of solvation (36 atoms): 1,359 s on 32 vCPUs (AMD EPYC).", "convergence of saddles, with the descents to their ends, by B3LYP-D4 in C-PCM water, in PySCF, 14 runs (36 atoms): 550 to 1,724 s each on 16 vCPUs (AMD EPYC, Intel Xeon).", "relaxation of the lowest candidates by B3LYP-D4 in C-PCM water, in PySCF, 8 runs (36 atoms): 76 to 979 s each on 16 vCPUs (AMD EPYC).", "vibrations by B3LYP-D4 in C-PCM water, in PySCF, 26 runs (36 atoms): 714 to 1,644 s each on 32 vCPUs (AMD EPYC, Intel Xeon).", "def2-TZVPD single points in PySCF, in four functionals in SMD water, and in ωB97M-V also in C-PCM and a vacuum, 19 runs (36 atoms): 1,254 to 2,801 s each on 8 vCPUs (AMD EPYC, Intel Xeon).", "search by a learned potential (OrbMol-v2) plus a model of solvation, 3 runs (17 to 19 atoms): 112 to 428 s each on 16 vCPUs (AMD EPYC, Intel Xeon).", "relaxation of the lowest candidates by B3LYP-D4 in C-PCM water, in PySCF, 2 runs (17 to 19 atoms): 192 to 229 s each on 8 vCPUs (Intel Xeon).", "vibrations by B3LYP-D4 in C-PCM water, in PySCF, 3 runs (17 to 19 atoms): 212 to 311 s each on 16 vCPUs (AMD EPYC).", "relaxation of the lowest candidates by B3LYP-D4 in C-PCM water, in PySCF, 3 runs (8 to 17 atoms): 66 to 276 s each on 4 vCPUs (AMD EPYC).", "search by a learned potential (OrbMol-v2) plus a model of solvation, 2 runs (8 to 10 atoms): 161 to 237 s each on 4 vCPUs (AMD EPYC).", "vibrations by B3LYP-D4 in C-PCM water, in PySCF, 2 runs (8 to 10 atoms): 79 to 106 s each on 4 vCPUs (AMD EPYC).", "def2-TZVPD single points in PySCF, in four functionals in SMD water, and in ωB97M-V also in C-PCM and a vacuum, 5 runs (8 to 19 atoms): 85 to 401 s each on 4 vCPUs (AMD EPYC)."]}